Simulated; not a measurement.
{"formula": "AlHf4N3", "space_group": "P6_3/mmc", "property": "optical response and colour of a metal", "method": {"name": "r²SCAN", "program": "dft", "known_error": "In our tests on 21 metals, its reflectance near 633 nm missed the measured one by 4 percentage points in the median, but by 19 to 28 in copper, TiN and AuAl₂, and in an earlier test by 38 in VN."}, "notes": ["The spectrum is that of independent particles, without local fields or spin–orbit coupling. The free electrons' damping isn't calculated, but taken as 0.1 eV. The transitions between bands are smeared by 0.1 eV, and their lifetimes, which would smooth peaks and dips, are left out.", "A reflectance is a flat surface's at normal incidence, and the colour is that of its mirror reflection in daylight. They and ε are means over polarisations. The film is free-standing and has that mean ε, and the sunlight is AM1.5G. The sphere is far smaller than the wavelength, and a value for a range is a mean over photon energy.", "The lowest plasmon is taken as the first energy at which ε₁ rises through zero with an ε₂ under 2, or under 5 if that zero is sharp. The strongest peak of energy loss can lie far higher. Over 8 eV ε₁ often grazes zero, so the plasmon can be many eV wide, and another zero could have counted. Its energy hasn't been tested against measurement."], "values": {"unscreened_plasma_energy_of_free_electrons_eV": 2.98, "least_unscreened_plasma_energy_over_polarisations_eV": 2.91, "polarisation_of_plasmon_and_onset": "none, as they are those of the mean ε", "lowest_plasmon_eV": 17.55, "interband_onset_eV": null, "reflectance_percent": {"450 nm": 60, "550 nm": 64, "633 nm": 62, "650 nm": 61}, "permittivity_at_633_nm": {"ε1": -2.7, "ε2": 29}, "interband_ε2": {"0.5 eV": 39, "0.75 eV": 42, "1 eV": 57, "1.25 eV": 45, "1.5 eV": 30, "2 eV": 29, "3 eV": 9.7, "5 eV": 4.7}, "plasmonic_quality_−ε1/ε2_at_633_nm": 0.09, "colour_CIELAB": {"L*": 84, "a*": -4, "b*": 3, "C*": 5}, "sunlight_absorbed_by_an_opaque_piece_percent": 37, "daylight_through_a_10_nm_film_percent": 17, "width_of_hyperbolic_range_eV": 0.0, "absorption_of_a_small_sphere_in_water_um2_per_um3": {"400 to 700 nm": 17, "700 to 1350 nm": 3.9}, "mean_interband_ε2_from_800_to_2500_nm": 44}, "structure": {"cell": {"a": 3.187, "c": 24.76}, "sites": [["Al", "2c", "1/3", "2/3", 0.25], ["Hf", "4e", 0, 0, 0.1578], ["Hf", "4f", "1/3", "2/3", 0.0549], ["N", "2a", 0, 0, 0], ["N", "4f", "1/3", "2/3", 0.6048]], "relaxed_in": "r²SCAN", "starting_structure": "a calculated one, made by putting other elements into a structure from the Materials Project or the Crystallography Open Database and relaxing it with the learned potential PET-OMat"}, "ground_state": {"method": "r²SCAN", "program": "dft", "energy_above_hull_meV_per_atom": 21, "magnetic_order": "none"}, "notes_on_the_results": {"notes": ["The free electrons' plasma energy is 2.98 eV (2.9 across c and 3.1 along c). The mean ε₁ first rises through zero at 0.44 eV, but with an ε₂ of 50 that is too damped to count as a plasmon. The lowest zero that is sharp, or has little loss, is the plasmon at 17.55 eV.", "Up to 8 eV, the mean ε₂ of the transitions between bands has a local peak of 61 at 1.1 eV. It is already over 1 at 0.3 eV, the lowest energy that is looked at, so no onset is given. A clear window, in which it stays under 1 just above the plasmon, is looked for only where the plasmon lies under 5 eV.", "At 633 nm, by axis, ε is −4.7 + 26i across c and 1.3 + 36i along c.", "Between 0.5 and 5 eV, a small sphere of it in water absorbs with its most prominent peak at 3.84 eV, where its cross-section for each volume is 66 μm² per μm³ and ε is −2.0 + 5.5i for the polarisation that absorbs most. The sphere's plasmon needs ε₁ near −3.5 and a small ε₂.", "From 1.13 eV to 1.98 eV, ε₁ is negative for one polarisation and positive for another, and that is the widest of several such stretches. But to count as hyperbolic it has to be larger in size than ε₂ in both, and no such range is 0.05 eV wide. Within that stretch it comes nearest at 1.20 eV, where ε is −13 + 58i across c and 8.8 + 40i along c."]}, "run_times": {"this_property": ["r²SCAN single point with independent-particle optics (16 atoms, 392 k-points, 108 empty bands): 79 min on 4 vCPUs (AMD EPYC)."]}}